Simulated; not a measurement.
{"formula": "Cu2GaAlTe4", "space_group": "I-4", "property": "point defect", "of": {"defect": "F on Te's site"}, "method": {"name": "HSE06 supercell at one k-point, with the atoms held where r²SCAN+rVV10 left them after a search in PBEsol, and corrected for its size", "program": "VASP 6.6.1, with our DFT code for the band gap and the permittivities, and pydefect 0.10.1 for the correction", "known_error": "Twenty donors' levels were 0.13 eV from measured ones on average, but the eight deeper than 0.1 eV were 0.3 off and the worst 1.2."}, "notes": ["Charges from +1 to −1 were calculated, in a supercell of 48 atoms whose images lie 11.2 Å apart. There, at one mean-value k-point, away from Γ, VASP relaxed nine defect structures with PBEsol, and then, with r²SCAN+rVV10, the best at each charge that the defect held. A relaxation stops, often at its first step in the second functional, once it is predicted to gain under 4 meV more in the first or 8 meV in the second, and that gain is counted. One that runs out of steps may have up to 50 meV left. The size correction (after Kumagai and Oba) uses a static permittivity of 11.4 to 12.0 by axis.", "Only the nearest neighbours are listed, so longer bonds may be left out.", "The remaining notes are on the crystal's structure and ground state.", "r²SCAN+rVV10 puts Cu's and Ag's filled d levels too high, so such a compound's gap is typically 0.6 to 1.1 eV too narrow, and can close.", "With spin–orbit coupling a gap in r²SCAN+rVV10 is usually too narrow, so it needn't be nearer the real one than the gap without."], "structure": {"cell": {"a": 6.009, "c": 11.95}, "sites": [["Cu", "2a", 0, 0, 0], ["Cu", "2c", 0, 0.5, 0.25], ["Ga", "2b", 0, 0, 0.5], ["Al", "2d", 0, 0.5, 0.75], ["Te", "8g", 0.2395, 0.2497, 0.1253]], "relaxed_in": "r²SCAN+rVV10", "starting_structure": "a calculated one from the Open Quantum Materials Database"}, "values": {"host_band_gap_eV": 1.59, "stable_charges": [1, -1], "further_charges_may_be_stable": true, "transition_levels": [{"charges": "+1/-1", "above_valence_band_eV": 0.69, "below_conduction_band_eV": 0.9}]}, "ground_state": {"method": "r²SCAN+rVV10", "program": "our DFT code", "energy_above_hull_meV_per_atom": 1, "magnetic_order": "none"}, "notes_on_the_results": {"notes": ["VASP then ran HSE06 on three of the defect's structures and on the perfect cell, with the atoms held. Those are the states that were stable in r²SCAN or might become so, and the hybrid hasn't tested any other charge. The valence-band top is the perfect cell's highest level, moved by r²SCAN's step from its k-point to the true top, and the gap of 1.6 eV is HSE06's by our DFT code. These values leave out spin–orbit coupling, which narrows the ground state's gap by 0.16 eV.", "As the Fermi level rises through the gap, the defect's charge goes from +1 to −1. (+1/−1) lies 0.69 eV above the valence-band top and 0.90 eV below the conduction-band bottom. It takes more than one electron at once, but there the charge 0 lies 0.05 eV higher, so near that a negative U isn't shown.", "Counting from the valence-band top, the study from r²SCAN+rVV10's energies, in the same gap, has (+1/0) at 0.62 eV; (0/−1) at 0.66 eV.", "At a charge of +1, it has 1 Al at 1.69 Å, where Te had 2 Cu at 2.56 Å, 1 Al at 2.63 Å and 1 Ga at 2.64 Å (of which 2 Cu are now 3.54 to 3.61 Å away and 1 Ga is now 3.13 Å away), and lies 0.9 Å off the site. At a charge of −1, it has 1 Al at 1.69 Å and 1 Ga at 2.64 Å, where Te had 2 Cu at 2.56 Å, 1 Al at 2.63 Å and 1 Ga at 2.64 Å (of which 2 Cu are now 3.18 to 3.63 Å away), and lies 1.2 Å off the site, and one Ga atom has moved 1.1 Å towards the defect's site."]}, "run_times": {"this_property": ["Our DFT code, r²SCAN single point, 2 runs (8 atoms): 13 s (4×4×4 k-mesh) and 22 s (200 k-points) on 4 vCPUs.", "Our DFT code, r²SCAN single point with band energies, 3 runs (8 atoms): from 12 s (5×5×5 k-mesh, bands at 4 k-points) to 27 s (4×4×4 k-mesh, bands at 62 k-points) on 4 vCPUs (AMD EPYC), summing to 55 s.", "Our DFT code, HSE06 single point with band energies (8 atoms, 75 k-points, bands at 4 k-points): 96 s on 16 vCPUs (AMD EPYC).", "Our DFT code, r²SCAN DFPT Γ-point phonons, permittivity and Born charges with their ground state (8 atoms, 5×5×5 k-mesh, 8×8×8 k-mesh for the density and further k-points of its own for the field's response): 89 s on 16 vCPUs (AMD EPYC).", "pydefect, finite-size charge corrections, 10 runs: 2 to 3 s each on 4 vCPUs, summing to 23 s.", "Its runs, timed or not, include those on the perfect crystal, and the semilocal search for the defect's structures."]}}